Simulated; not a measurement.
{"formula": "CuHg2InSe4", "space_group": "Cm", "property": "surface energy and work function", "of": {"face": "(1 0 0)", "terminations": ["1.5 Hg (out of 2 Hg), with Se at 0.92 Å beneath it as cut", "0.5 Hg (out of 2 Hg), with 2 Se at 2.62 Å beneath it as cut"]}, "method": {"name": "r²SCAN+rVV10 on a slab", "program": "dft", "known_error": "In our r²SCAN tests, work functions were 0.2 eV too low on average and up to 0.7 (37 faces of 16 crystals), and five elements' mean surface energies within 21% of measurement; compounds' are untested."}, "notes": ["The surface stress is rough: in our test on one face of a metal, it went from 0.8 to 1.9 N/m with the mesh and the thickness.", "The cut shares one plane's atoms unevenly between the two sides, and a face that ends in a whole plane can have very different values.", "The cut breaks 9.9 Hg–Se (2.59 to 2.70 Å) bonds per nm², for the two new faces together.", "The slab's two sides differ, so its energy and stress are their means, and any pair of numbers is in the order of the terminations.", "The slab is bare and stoichiometric. A learned potential (PET-OMat) chose its cut and starting positions, from which r²SCAN+rVV10 relaxed it, with its middle held. A reconstruction may have been missed, and no other thickness was tried.", "The values leave out spin–orbit coupling.", "The remaining notes are on the crystal's structure and ground state.", "r²SCAN+rVV10 puts Cu's and Ag's filled d levels too high, so such a compound's gap is typically 0.6 to 1.1 eV too narrow, and can close."], "caution": "Some of these results are doubtful; see the notes after them.", "structure": {"cell": {"a": 15.661, "b": 4.196, "c": 7.25, "beta": 117.41}, "sites": [["Cu", "2a", 0, 0, 0], ["Hg", "2a", 0.2389, 0, 0.8703], ["Hg", "2a", 0.7381, 0, 0.4204], ["In", "2a", 0.4905, 0, 0.4642], ["Se", "2a", 0.0486, 0, 0.72], ["Se", "2a", 0.3045, 0, 0.2897], ["Se", "2a", 0.5506, 0, 0.184], ["Se", "2a", 0.8269, 0, 0.8231]], "relaxed_in": "r²SCAN+rVV10", "starting_structure": "a calculated one, made by putting other elements into a structure from the Materials Project or the Crystallography Open Database and relaxing it with the learned potential PET-OMat", "slab": {"atoms": 32, "thickness_A": 13.9, "surface_cell": {"a": 7.25, "b": 8.39, "gamma": 90.0}}}, "values": {"mean_surface_energy_J_per_m2": 0.53, "work_function_eV": [4.48, 5.52], "mean_tensile_surface_stress_averaged_over_directions_N_per_m": 0.8, "outer_atoms_move_out_from_slab_middle_A": [{"Hg": -0.81}, {"Hg": -0.23}]}, "ground_state": {"method": "r²SCAN+rVV10", "program": "dft", "energy_above_hull_meV_per_atom": 32, "magnetic_order": "none"}, "notes_on_the_results": {"notes": ["Relaxing moves Hg atoms by up to 1.2 Å, so the values are of a face that has rearranged, and may no longer end as it was cut.", "Another cut of this face gives 0.55 J/m², as the mean of its two sides."]}, "run_times": {"this_property": ["The learned potential PET-OMat, first guess at the structure, which DFT may not use (8 atoms): 9 s on 4 vCPUs (AMD EPYC).", "The learned potential PET-OMat, screening and relaxations of candidate slabs, 3 runs (at most 112 atoms): from 47 s (1 face) to 4.6 min (14 faces) on 16 vCPUs (AMD EPYC), summing to 6.6 min.", "r²SCAN+rVV10 relaxation in a fixed cell (32 atoms, 25 k-points, cell with vacuum, 7 steps): 2.7 min on 16 vCPUs (AMD EPYC).", "r²SCAN+rVV10 single point, 2 runs: 93 s (16 atoms, 539 k-points) and 1.9 min (32 atoms, 49 k-points, cell with vacuum) on 16 vCPUs (AMD EPYC).", "r²SCAN+rVV10 single point with band energies (32 atoms, 49 k-points, bands at 20 k-points, cell with vacuum): 2.2 min on 16 vCPUs (AMD EPYC).", "r²SCAN+rVV10 relaxation in a fixed cell, 4 runs (cell with vacuum): from 48 s (16 atoms, 45 k-points, 6 steps) to 3.0 min (32 atoms, 25 k-points, 13 steps) on 16 vCPUs (AMD EPYC), summing to 8.1 min.", "r²SCAN+rVV10 single point, 6 runs: from 41 s (16 atoms, 91 k-points, cell with vacuum) to 2.1 min (16 atoms, 560 k-points) on 16 vCPUs (AMD EPYC), summing to 9.2 min.", "r²SCAN+rVV10 single point (16 atoms, 539 k-points): 8 s on one H100 GPU.", "r²SCAN+rVV10 single point with band energies, 2 runs (cell with vacuum): 56 s (16 atoms, 91 k-points, bands at 32 k-points) and 3.1 min (32 atoms, 49 k-points, bands at 20 k-points) on 16 vCPUs (AMD EPYC).", "Together these used 9.7 vCPU-hours and 8 s of an H100.", "These runs were for 5 cuts of its faces together."]}}